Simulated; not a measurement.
{"formula": "RbI4Br", "space_group": "P-1", "property": "Bader charges", "method": {"name": "r²SCAN+rVV10, with Bader's analysis of the density", "program": "our DFT code", "known_error": "In our tests on over 100 crystals, our DFT code's and VASP's mean charges of an element differed by 0.01 e in the median, and by about 0.3 e at most, in perchlorates, where our DFT code's match a calculation with all the electrons."}, "notes": ["Sites are numbered by element in the order of the structure's list, and are given only where an element's atoms differ by 0.05 e or more.", "A Bader charge is not an oxidation state: in a salt it's usually smaller, and in an alloy it also counts how the atoms share the space.", "Our own script averages the atoms' charges, and gives any maximum of the density on a bond between two like atoms of a non-metal or metalloid to those atoms.", "The values leave out spin–orbit coupling.", "The remaining notes are on the crystal's structure and ground state.", "The gap of a halide in r²SCAN+rVV10 is typically 25 to 35% too narrow, by our tests.", "With spin–orbit coupling a gap in r²SCAN+rVV10 is usually too narrow, so it needn't be nearer the real one than the gap without."], "caution": "The crystal's structure or ground state is in some doubt; see the notes after the results.", "values": {"mean_charges_e": {"Rb": 0.85, "I": -0.11, "Br": -0.41}, "charges_of_unlike_sites_e": {"I1": -0.22, "I2": 0.02, "I3": -0.24, "I4": 0.0}, "mean_basin_volumes_Å3": {"Rb": 30.0, "I": 48.2, "Br": 34.9}}, "structure": {"cell": {"a": 9.057, "b": 8.662, "c": 8.06, "alpha": 106.45, "beta": 112.71, "gamma": 94.95}, "sites": [["Rb", "2i", 0.287, 0.3166, 0.2128], ["I", "2i", -0.0357, 0.061, 0.7409], ["I", "2i", 0.3143, 0.8894, 0.1955], ["I", "2i", 0.2406, 0.6671, 0.5639], ["I", "2i", 0.315, 0.4102, 0.7099], ["Br", "2i", 0.3869, 0.1393, 0.8483]], "relaxed_in": "r²SCAN+rVV10", "starting_structure": "a calculated one from the Alexandria database"}, "ground_state": {"method": "r²SCAN+rVV10", "program": "our DFT code", "energy_above_hull_meV_per_atom": 67, "magnetic_order": "none"}, "notes_on_the_results": {"notes": ["The basins leave out 6% of the cell, where the density is under 0.001 electrons per bohr³.", "The remaining notes are on the crystal's structure and ground state.", "The crystal's relaxation moved far from the starting structure.", "The crystal's strongest bonds, judged by their lengths, formed layers before its relaxation, and now form a three-dimensional network."]}, "run_times": {"this_property": ["Our DFT code, r²SCAN+rVV10 single point with Bader charges (12 atoms, 80 k-points): 31 s on 16 vCPUs (Intel Xeon)."]}}